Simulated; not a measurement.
{"formula": "K3(B12H12)Br", "space_group": "R-3m", "property": "electronic permittivity and Born charges", "method": {"name": "HSE06 perturbation theory, with the ions held, on the structure from r²SCAN", "program": "dft", "known_error": "In our tests of HSE06 on 19 crystals without moments, the electronic permittivity was typically 2% from the measured one, and at worst 35% too low."}, "notes": ["The indices and the reflectance, at normal incidence, hold well below the gap and above the vibrations, and the polarisability is by Clausius and Mossotti's relation. A single permittivity is a mean over directions, and the single index and the reflectance follow from the mean electronic permittivity. The principal indices are listed lowest first, and the birefringence is their spread.", "Tensors have x along a and y in the plane of a and b, and a Born tensor is that of the atom at its site's listed position, with a row for each direction of the field. An element's sites are numbered in the structure's order.", "The structure's stability wasn't tested in HSE06.", "The remaining notes are on the crystal's structure and ground state.", "The gap in r²SCAN is typically 20 to 30% too narrow, by our tests."], "values": {"electronic_permittivity": 2.84, "refractive_index": 1.69, "principal_refractive_indices": [1.679, 1.689, 1.689], "birefringence": 0.01, "reflectance_below_the_gap": 0.065, "electronic_polarisability_Å3_per_formula_unit": 28.9, "electronic_permittivity_tensor": [[2.85, 0, 0], [0, 2.85, 0], [0, 0, 2.82]], "born_charges_e": [{"site": "K", "mean": 1.3, "tensor": [[1.29, 0, 0], [0, 1.31, 0.17], [0, 0.18, 1.3]]}, {"site": "B1", "mean": 0.03, "tensor": [[0.01, -0.08, -0.17], [-0.08, -0.08, 0.1], [-0.19, 0.11, 0.18]]}, {"site": "B2", "mean": 0.04, "tensor": [[0.22, -0.18, 0.08], [-0.18, 0.02, -0.05], [0.04, -0.02, -0.11]]}, {"site": "H1", "mean": -0.24, "tensor": [[-0.19, 0.03, 0.16], [0.03, -0.16, -0.09], [0.15, -0.09, -0.38]]}, {"site": "H2", "mean": -0.27, "tensor": [[-0.45, 0.18, -0.07], [0.18, -0.24, 0.04], [-0.05, 0.03, -0.14]]}, {"site": "Br", "mean": -1.27, "tensor": [[-1.32, 0, 0], [0, -1.32, 0], [0, 0, -1.18]]}]}, "structure": {"cell": {"a": 9.975, "c": 11.077}, "sites": [["K", "9d", 0.5, 0, 0.5], ["B", "18h", 0.0591, 0.9409, 0.379], ["B", "18h", 0.0959, 0.9041, 0.5289], ["H", "18h", 0.1006, 0.8994, 0.293], ["H", "18h", 0.1638, 0.8362, 0.5513], ["Br", "3a", 0, 0, 0]], "relaxed_in": "r²SCAN", "starting_structure": "a calculated one from the Materials Project"}, "ground_state": {"method": "r²SCAN", "program": "dft", "energy_above_hull_meV_per_atom": 4, "magnetic_order": "none"}, "run_times": {"this_property": ["HSE06 single point (28 atoms, 3×3×3 k-mesh): 24 s on 16 vCPUs (Intel Xeon).", "HSE06 DFPT permittivity and Born charges with their ground state (28 atoms, 3×3×3 k-mesh, further k-points of its own for the field's response): 56 s on 32 vCPUs (Intel Xeon).", "Together these used 36 vCPU-minutes."]}}